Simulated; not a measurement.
{"formula": "Ba3WO5Cl2", "space_group": "Cmcm", "property": "dielectric response", "method": {"name": "r²SCAN perturbation theory, at 0 K", "program": "dft"}, "notes": ["The indices and the reflectance, at normal incidence, hold well below the gap and above the vibrations, and the polarisability is by Clausius and Mossotti's relation. A single permittivity is a mean over directions, and the single index and the reflectance follow from the mean electronic permittivity. The principal indices are listed lowest first, and the birefringence is their spread.", "Tensors have x along a and y in the plane of a and b, and a Born tensor is that of the atom at its site's listed position, with a row for each direction of the field. An element's sites are numbered in the structure's order.", "The listed frequencies are harmonic, at Γ and transverse, with each degenerate set given once. Stability away from Γ wasn't calculated.", "The values leave out spin–orbit coupling.", "The remaining notes are on the crystal's structure and ground state.", "In a wide-gap oxide of Ti, V, Nb, Ta, Mo or W, the gap in r²SCAN is typically 0 to 15% below the measured edge of absorption, by our tests."], "caution": "Some of these results are doubtful; see the notes after them.", "structure": {"cell": {"a": 5.816, "b": 13.822, "c": 11.526}, "sites": [["Ba", "4c", 0, 0.0933, 0.25], ["Ba", "8f", 0, 0.3478, 0.0428], ["W", "4c", 0, 0.7563, 0.25], ["O", "4c", 0, 0.8825, 0.25], ["O", "16h", 0.2229, 0.2792, 0.637], ["Cl", "4a", 0, 0, 0], ["Cl", "4c", 0, 0.5065, 0.25]], "relaxed_in": "r²SCAN", "starting_structure": "a calculated one from the Materials Project"}, "values": {"static_permittivity": null, "electronic_permittivity": 3.33, "ionic_permittivity": null, "refractive_index": 1.82, "principal_refractive_indices": [1.776, 1.842, 1.854], "birefringence": 0.078, "reflectance_below_the_gap": 0.085, "electronic_polarisability_Å3_per_formula_unit": 24.2, "static_permittivity_tensor": null, "electronic_permittivity_tensor": [[3.39, 0, 0], [0, 3.15, 0], [0, 0, 3.44]], "born_charges_e": [{"site": "Ba1", "mean": 2.68, "tensor": [[2.94, 0, 0], [0, 3.0, 0], [0, 0, 2.11]]}, {"site": "Ba2", "mean": 2.76, "tensor": [[2.7, 0, 0], [0, 2.38, 0.01], [0, -0.09, 3.21]]}, {"site": "W", "mean": 5.08, "tensor": [[5.85, 0, 0], [0, 3.42, 0], [0, 0, 5.98]]}, {"site": "O1", "mean": -1.45, "tensor": [[-0.75, 0, 0], [0, -2.88, 0], [0, 0, -0.72]]}, {"site": "O2", "mean": -2.3, "tensor": [[-2.71, -0.26, 0.9], [-0.14, -1.41, 0.14], [0.85, 0.29, -2.8]]}, {"site": "Cl1", "mean": -1.31, "tensor": [[-1.4, 0, 0], [0, -1.21, -0.14], [0, -0.29, -1.31]]}, {"site": "Cl2", "mean": -1.32, "tensor": [[-1.23, 0, 0], [0, -1.46, 0], [0, 0, -1.28]]}], "infrared_active_frequencies_cm-1": [29, 55, 60, 84, 86, 92, 105, 109, 120, 122, 132, 136, 150, 180, 181, 193, 199, 216, 337, 354, 361, 392, 396, 517, 564, 596, 758, 925], "permittivity_that_each_adds": null, "other_optical_frequencies_cm-1": [34, 35, 47, 48, 60, 84, 92, 97, 102, 103, 117, 121, 126, 135, 140, 145, 180, 197, 213, 217, 224, 224, 240, 340, 344, 364, 380, 421, 506, 558, 573, 582, 680, 759, 927], "highest_polar_longitudinal_frequency_cm-1": 943}, "ground_state": {"method": "r²SCAN", "program": "dft", "energy_above_hull_meV_per_atom": 0, "magnetic_order": "none"}, "notes_on_the_results": {"notes": ["The static permittivity is too unsure to count as a result. It rests on a polar vibration so soft, at 29 cm⁻¹, that a small error in the forces would change it by more than a fifth. As calculated, the static permittivity would be 36.2 along a, 8.91 along b and 12.3 along c, with a mean of 19.1. The polar vibrations' mean frequency, weighted by what each adds and taken over inverse squares, is only roughly 37 cm⁻¹.", "The lowest optical vibration's kinetic energy is 61% Cl and 33% Ba, and the highest one's 94% O.", "The structure's symmetry forbids piezoelectricity."], "on_the_method": {"known_error": "In our tests against measurements, in r²SCAN, electronic permittivities under 5, in transition metals' compounds, were typically 10% off (4 crystals)."}}, "run_times": {"this_property": ["r²SCAN DFPT Γ-point phonons, permittivity and Born charges with their ground state (22 atoms, 24 k-points, further k-points of its own for the field's response): 54 s on 16 vCPUs (AMD EPYC)."]}}